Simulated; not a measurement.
{"formula": "CuAlCr4S8", "space_group": "F-43m", "property": "shifts of the vibrations at Γ with pressure", "method": {"name": "harmonic modes at Γ, from force constants by displacements in r²SCAN, in cells with 2% less and more volume, with the shape and atoms relaxed, in the same magnetic order", "program": "The DFT code, with our own scripts for the modes and their slopes", "known_error": "We haven't tested a magnet's slopes against measurement, but in 14 insulators without moments, half of 62 measured slopes, all under 10 cm⁻¹ per GPa, were met within 0.4."}, "notes": ["A Grüneisen parameter is −d ln ν/d ln V, and a slope is that times the frequency over the bulk modulus, both at zero pressure and 0 K.", "In our tests, two codes' Grüneisen parameters differed by up to 0.15 for lines above 170 cm⁻¹, and mostly by up to 0.4 for those from 90 to 150, and none under 90 was compared. For a line near 90 cm⁻¹ that pressure softens fast, they were −5.9 and −4.4.", "Polar modes are taken at their transverse frequencies.", "The magnetic order lowers the symmetry, and so splits some lines. Their means are given.", "The remaining notes are on the crystal's structure and ground state.", "r²SCAN can choose the wrong magnetic order, or give one to a crystal that really has none."], "caution": "The crystal's structure or ground state is in some doubt; see the notes after the results.", "structure": {"cell": {"a": 9.936}, "sites": [["Cu", "4a", 0, 0, 0], ["Al", "4c", 0.25, 0.25, 0.25], ["Cr", "16e", 0.6281, 0.6281, 0.6281], ["S", "16e", 0.3819, 0.3819, 0.3819], ["S", "16e", 0.8667, 0.8667, 0.8667]], "relaxed_in": "r²SCAN", "starting_structure": "a calculated one from the Materials Project"}, "values": {"highest_mode_slope_cm-1_per_GPa": 8.3, "highest_mode_gruneisen_parameter": 1.9, "least_gruneisen_parameter_of_modes_from_50_cm-1": 0.0, "modes": [{"frequency_cm-1": 123, "symmetry": "T2", "allowed_in": "Raman and infrared", "gruneisen_parameter": 1.8, "slope_cm-1_per_GPa": 2.2, "kinetic_energy_and_motion": "Cu 75%"}, {"frequency_cm-1": 141, "symmetry": "T1", "allowed_in": "neither Raman nor infrared", "gruneisen_parameter": 0.0, "slope_cm-1_per_GPa": 0.0, "kinetic_energy_and_motion": "Cr 60%, S 40%"}, {"frequency_cm-1": 173, "symmetry": "T2", "allowed_in": "Raman and infrared", "gruneisen_parameter": 0.25, "slope_cm-1_per_GPa": 0.4, "kinetic_energy_and_motion": "S 39%, Cr 30%, Al 26%"}, {"frequency_cm-1": 204, "symmetry": "E", "allowed_in": "Raman", "gruneisen_parameter": 0.3, "slope_cm-1_per_GPa": 0.6, "kinetic_energy_and_motion": "Cr 78%, S 22%"}, {"frequency_cm-1": 239, "symmetry": "T1", "allowed_in": "neither Raman nor infrared", "gruneisen_parameter": 1.31, "slope_cm-1_per_GPa": 3.2, "kinetic_energy_and_motion": "S 98%"}, {"frequency_cm-1": 249, "symmetry": "T2", "allowed_in": "Raman and infrared", "gruneisen_parameter": 1.85, "slope_cm-1_per_GPa": 4.7, "kinetic_energy_and_motion": "S 58%, Cr 26%"}, {"frequency_cm-1": 252, "symmetry": "E", "allowed_in": "Raman", "gruneisen_parameter": 1.19, "slope_cm-1_per_GPa": 3.0, "kinetic_energy_and_motion": "S 99%"}, {"frequency_cm-1": 292, "symmetry": "A1", "allowed_in": "Raman", "gruneisen_parameter": 0.61, "slope_cm-1_per_GPa": 1.8, "kinetic_energy_and_motion": "Cr 82%, S 18%"}, {"frequency_cm-1": 311, "symmetry": "T1", "allowed_in": "neither Raman nor infrared", "gruneisen_parameter": 1.29, "slope_cm-1_per_GPa": 4.1, "kinetic_energy_and_motion": "S 61%, Cr 39%"}, {"frequency_cm-1": 311, "symmetry": "T2", "allowed_in": "Raman and infrared", "gruneisen_parameter": 1.11, "slope_cm-1_per_GPa": 3.5, "kinetic_energy_and_motion": "S 79%"}, {"frequency_cm-1": 316, "symmetry": "E", "allowed_in": "Raman", "gruneisen_parameter": 1.45, "slope_cm-1_per_GPa": 4.6, "kinetic_energy_and_motion": "S 78%, Cr 22%"}, {"frequency_cm-1": 334, "symmetry": "T2", "allowed_in": "Raman and infrared", "gruneisen_parameter": 1.13, "slope_cm-1_per_GPa": 3.9, "kinetic_energy_and_motion": "S 57%, Cr 42%"}, {"frequency_cm-1": 370, "symmetry": "T2", "allowed_in": "Raman and infrared", "gruneisen_parameter": 1.39, "slope_cm-1_per_GPa": 5.2, "kinetic_energy_and_motion": "S 58%, Cr 39%"}, {"frequency_cm-1": 383, "symmetry": "A1", "allowed_in": "Raman", "gruneisen_parameter": 1.61, "slope_cm-1_per_GPa": 6.3, "kinetic_energy_and_motion": "S 85%; stretches Cu–S"}, {"frequency_cm-1": 396, "symmetry": "A1", "allowed_in": "Raman", "gruneisen_parameter": 1.55, "slope_cm-1_per_GPa": 6.2, "kinetic_energy_and_motion": "S 97%"}, {"frequency_cm-1": 428, "symmetry": "T2", "allowed_in": "Raman and infrared", "gruneisen_parameter": 1.9, "slope_cm-1_per_GPa": 8.3, "kinetic_energy_and_motion": "Al 51%, S 49%; stretches Al–S"}], "bulk_modulus_GPa": 98}, "ground_state": {"method": "r²SCAN", "program": "dft", "energy_above_hull_meV_per_atom": 0, "magnetic_order": "antiferromagnetic"}, "notes_on_the_results": {"notes": ["A separate calculation of its harmonic spectrum, by frozen waves, found no imaginary mode at its own wavevectors.", "The remaining notes are on the crystal's structure and ground state.", "Without a U, the gap in r²SCAN of a compound with moments on an open d shell can be several times too narrow."]}, "run_times": {"this_property": ["r²SCAN relaxation in a fixed cell, 5 runs (28 atoms, 96 k-points, spin-polarised): from 30 s (1 step) to 82 s (4 steps) on 16 vCPUs (AMD EPYC), summing to 4.7 min.", "r²SCAN finite-difference Γ-point phonons with their ground state, 3 runs (28 atoms, 64 k-points, spin-polarised): 9.0 to 25 min each on 16 vCPUs, summing to 50 min.", "Together these used 15 vCPU-hours."]}}